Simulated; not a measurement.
{"formula": "Ba2Ca4Ni", "space_group": "I4/mmm", "property": "plasma frequency and Fermi velocity", "method": {"name": "r²SCAN", "program": "The DFT code and BoltzTraP2 26.3.1", "known_error": "In our tests on 28 metals, its plasma frequencies missed the measured ones by 13% in the median and were mostly too high, most of all in the magnets Fe and FeSn, at 1.7 and 2.6 times the measured."}, "notes": ["BoltzTraP2 interpolated the bands from 387 irreducible k-points. The sums over the Fermi surface are at 300 K, without spin–orbit coupling. The plasma frequency is Drude's, unscreened. All electrons are taken to have one mean free path λ, which isn't calculated. Correlations that make electrons heavier are left out.", "These are the figures of the magnetic order that is given, and can change much with that order.", "The remaining notes are on the crystal's structure and ground state.", "r²SCAN can give a metal moments that are too large, or that the real one lacks, and can choose the wrong order."], "caution": "The crystal's structure or ground state is in some doubt; see the notes after the results.", "structure": {"cell": {"a": 5.522, "c": 21.976}, "sites": [["Ba", "4e", 0, 0, 0.3177], ["Ca", "4c", 0, 0.5, 0], ["Ca", "4e", 0, 0, 0.1218], ["Ni", "2a", 0, 0, 0]], "relaxed_in": "r²SCAN", "starting_structure": "a calculated one from the Alexandria database"}, "values": {"plasma_frequency_eV": 1.61, "rms_fermi_velocity_1e5_m_per_s": 3.13, "resistivity_times_mean_free_path_1e-16_ohm_m2": 64.0, "lowest_plasma_frequency_eV": 1.46, "highest_plasma_frequency_eV": 1.68, "resistivity_times_mean_free_path_along_best_axis_1e-16_ohm_m2": 60.5, "resistivity_times_mean_free_path_along_worst_axis_1e-16_ohm_m2": 72.1, "spin_polarisation_of_current_percent": 26}, "ground_state": {"method": "r²SCAN", "program": "dft", "energy_above_hull_meV_per_atom": 92, "magnetic_order": "ferromagnetic", "kind_of_order_is_decided_in_this_method": false}, "notes_on_the_results": {"notes": ["The plasma frequency is 1.68 eV in the ab plane and 1.46 along c, with a root mean square of 1.61.", "The resistivity times λ is 60.5 × 10⁻¹⁶ Ω m² in the ab plane and 72.1 along c, with a harmonic mean of 64.0.", "The mean plasma frequency is 1.28 eV for the majority spin and 0.98 eV for the minority spin, which add in squares. In these sums the two spins have 0.32 and 0.17 states per eV and atom, with root-mean-square velocities of 3.08 and 3.21 × 10⁵ m/s. With one relaxation time, the current's spin polarisation is 26%, in favour of the majority spin.", "The remaining notes are on the crystal's structure and ground state.", "The magnetic order is undecided, since no order with opposed spins was tried."]}, "run_times": {"this_property": ["r²SCAN single point with band energies, 7 runs (7 atoms, 243 k-points, spin-polarised): from 23 s (bands at 30 k-points) to 45 s (bands at 161 k-points) on 16 vCPUs, summing to 4.1 min.", "BoltzTraP2, band interpolation and Boltzmann transport, 4 runs (7 atoms, 14 bands): from 3 s (30 irreducible k-points) to 5 s (161 irreducible k-points) on 4 vCPUs (Intel Xeon), summing to 16 s.", "Together these used 66 vCPU-minutes."]}}